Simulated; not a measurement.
{"material": "amorphous SiO₂/largely crystalline HfO₂ with an oxide layer of 75% Lu and 25% Pm", "family": "dipole layers between amorphous silica and largely crystalline hafnia", "design": {"dopant": "Pm", "codopant": "Lu", "share": 75}, "added_cations_1e14_per_cm2": {"Lu": 5.44, "Pm": 1.81}, "method": "Learned potentials made this structure. NEP89 quenched the two films, and PET-MAD relaxed them, and then, with every mass set to 25 u, melted the middle of the stack at 5000 K, held it at 3200 K for 4.5 ps, cooled it to 1400 K in 9 ps and then to 100 K, and relaxed it. r²SCAN in our DFT code at 500 eV (PAW, Γ point, dipole correction) then relaxed it for up to 12 steps, towards 0.12 eV/Å. Atoms tagged 0 stayed where the potentials put them, and those tagged 2 moved as one body. The undoped stacks' and crystalline oxides' values were calculated beforehand in our DFT code, with the same PAW files. A threshold shift is the vacuum step of a blank, which is the same stack with a layer of HfO₂, less this stack's. The learned potential is poor for open 4f shells, so it melted La in place of Pm, and only the DFT relaxation tells the two apart. There Pm is trivalent, with its 4f electrons held in the core, so their levels are left out of the gap.", "check_against_measurements": "This method missed its check: for six elements, differences between mean shifts were 0.32 V off, where 0.25 was allowed and predicting no change gives 0.44. That supports a large change's direction, and not its size. The other quantities are unchecked. No measured shift was compared for Lu. No measured shift was compared for Pm.", "limits": "There is no silicon channel, gate metal or fixed charge, and the layer was put at the interface by hand. The potentials have no explicit long-range electrostatics. PET-MAD's energies favour large dipoles more than r²SCAN's do, so it probably exaggerates differences between layers. The slab's free faces can set its gap. The melt's height is fixed by an assumed volume for each oxide, which the added thickness mostly repeats.", "note": "This is one small glass. Its step scatters from glass to glass by 0.6 to 1.2 V, depending on the layer, so only the mean of many is a prediction. A state's shares are as our DFT code divides it among the atoms, and another division would give other shares.", "caution": "Some of these results are doubtful; see the notes after them.", "zero_of_the_shifts": "The blank only adds HfO₂ to HfO₂, which should shift nothing, yet its vacuum step lies 0.26 ± 0.05 V from that of the stack with no layer, for an unknown cause. So the zero of these shifts is unsure by about that much, and those from the blank were mostly more negative than the measured ones.", "threshold_shift_of_all_cells_V": {"mean": -0.288, "standard_error": 0.068, "cells": 128, "mean_from_the_stack_with_no_layer": -0.024}, "r2SCAN": {"vacuum_step_hafnia_less_silica_eV": -2.039, "slab_gap_eV": 4.094, "highest_filled_state_shares": {"O": 0.92, "Si": 0.03, "Hf": 0.0, "Lu": 0.04, "Pm": 0.01}, "lowest_empty_state_shares": {"O": 0.39, "Si": 0.0, "Hf": 0.6, "Lu": 0.0, "Pm": 0.0}, "threshold_shift_V": 1.023, "largest_force_left_eV_per_angstrom": 0.058, "dopants": {"Lu": {"effective_coordination_number": 4.96, "oxygen_bond_angstrom": 2.191, "share_of_its_oxygens_on_Si": 0.5, "share_of_its_oxygens_on_Hf": 0.5}, "Pm": {"effective_coordination_number": 4.66, "oxygen_bond_angstrom": 2.335, "share_of_its_oxygens_on_Si": 0.64, "share_of_its_oxygens_on_Hf": 0.45}}, "Si_O_Si_bridges": 40, "oxygens_on_one_Si": 16, "O_O_bonds": 0}, "structure_from_the_learned_potentials": {"cell_angstrom": [10.5, 10.5, 29.0], "elements": "O Si O O O Si Si Si Si O O Si O O O O Si O O O O O O Si O Si O O O O O Si O O O O Si O O Si O O Si O Si Si O O O Si Si Si Si O Si Si O Si O O O Si Si O O O O O O O O O O Hf O O O Hf Hf Hf O O O Hf O O O O Hf Hf Hf Hf O Hf Hf O O O O O Hf Hf O O O Hf Hf Hf O O O O O O O Hf O O O O O O O Hf O O Hf Hf Hf O O Hf O O O O Hf O O O O O O Hf O Lu Lu O Pm Lu Pm O O Lu O Lu O O Lu O O O O O", "tags": "10011101111111000001100011010111011110101011100001010001110100000111000122221112212121111111212211222121222122221112111221121212211122112211221211111111111111111111", "positions_angstrom": [[5.076, 9.612, 13.246], [4.524, 10.298, 5.774], [1.972, 4.996, 6.32], [3.24, 10.354, 9.809], [2.395, 5.619, 10.81], [4.259, 3.314, 12.574], [3.104, 3.962, 6.89], [10.046, 6.131, 11.865], [6.511, 9.203, 12.539], [1.004, 8.838, 9.83], [8.286, 7.688, 16.478], [2.223, 9.422, 10.709], [2.968, 3.497, 13.601], [7.217, 4.808, 10.836], [4.598, 0.019, 7.412], [3.506, 0.895, 5.111], [0.924, 6.164, 6.785], [7.426, 4.479, 6.167], [9.435, 8.549, 8.484], [8.035, 3.911, 13.407], [6.986, 10.449, 11.617], [1.912, 10.171, 6.716], [0.801, 6.593, 8.354], [9.848, 1.529, 6.118], [10.03, 4.52, 11.771], [6.867, 6.82, 16.316], [3.828, 8.836, 5.55], [5.562, 7.884, 16.229], [4.62, 3.964, 6.223], [4.379, 1.658, 12.634], [4.728, 6.199, 10.052], [0.038, 7.684, 9.27], [3.237, 8.404, 8.068], [8.663, 2.126, 11.519], [7.566, 8.98, 13.771], [3.444, 6.648, 13.255], [4.692, 0.606, 13.874], [7.57, 10.186, 7.367], [4.077, 3.751, 10.989], [2.565, 8.672, 6.594], [9.532, 10.148, 12.057], [9.697, 3.078, 6.525], [9.234, 3.281, 12.536], [6.31, 7.775, 11.607], [5.847, 7.386, 9.993], [2.15, 1.126, 5.994], [9.974, 0.565, 7.431], [9.91, 5.659, 6.401], [6.497, 2.114, 6.754], [3.645, 4.975, 9.949], [7.138, 0.727, 6.184], [8.485, 0.533, 11.237], [8.919, 4.444, 6.873], [8.658, 4.427, 8.491], [4.135, 9.626, 8.697], [7.283, 5.01, 9.252], [5.39, 8.814, 9.38], [2.508, 6.782, 11.975], [6.092, 4.233, 8.369], [1.721, 10.25, 11.941], [2.488, 2.455, 6.89], [8.942, 10.105, 8.249], [6.124, 3.7, 6.826], [1.508, 7.546, 6.111], [8.492, 1.073, 5.339], [7.027, 6.672, 9.118], [8.665, 0.314, 9.655], [9.824, 6.813, 10.418], [3.309, 4.565, 8.355], [6.03, 0.002, 5.238], [0.724, 1.404, 5.261], [5.452, 4.064, 13.353], [3.568, 2.623, 22.071], [5.318, 3.74, 22.353], [0.071, 5.15, 21.871], [5.311, 5.111, 23.822], [8.344, 2.076, 16.232], [6.984, 0.056, 19.715], [7.043, 5.149, 19.662], [7.07, 1.157, 23.462], [7.068, 10.4, 21.88], [0.081, 9.361, 18.037], [1.817, 10.361, 23.834], [3.323, 3.8, 15.629], [7.065, 7.874, 22.063], [7.086, 9.011, 18.345], [8.935, 9.226, 20.161], [0.34, 6.875, 18.488], [1.887, 8.131, 18.254], [1.78, 2.729, 18.434], [3.561, 0.158, 19.769], [8.88, 2.599, 18.096], [3.556, 5.151, 21.871], [5.242, 2.564, 18.324], [8.821, 3.739, 22.355], [8.814, 5.114, 23.822], [1.784, 9.22, 20.098], [8.752, 1.192, 19.566], [8.823, 10.361, 23.832], [5.318, 10.362, 23.835], [5.315, 8.992, 22.362], [3.701, 5.173, 19.766], [3.565, 10.399, 21.878], [3.332, 6.77, 18.623], [0.07, 2.624, 22.073], [3.561, 6.402, 23.456], [1.818, 3.741, 22.359], [0.084, 0.137, 19.698], [0.07, 10.402, 21.874], [0.064, 7.876, 22.066], [5.322, 2.304, 23.882], [1.81, 7.554, 23.886], [8.7, 3.926, 20.205], [5.338, 9.202, 20.242], [1.772, 1.334, 20.015], [3.569, 1.154, 23.462], [6.579, 1.015, 17.892], [5.3, 3.885, 20.098], [7.102, 3.674, 18.181], [1.821, 2.304, 23.889], [5.316, 7.552, 23.884], [8.556, 6.489, 19.634], [3.125, 5.67, 15.921], [7.063, 6.404, 23.451], [0.294, 1.307, 17.942], [7.061, 5.15, 21.867], [5.253, 7.887, 18.63], [8.816, 8.992, 22.358], [0.07, 1.153, 23.462], [6.541, 6.288, 17.848], [1.862, 4.189, 20.128], [9.027, 7.994, 18.444], [7.072, 2.625, 22.068], [8.811, 7.554, 23.883], [5.393, 6.44, 20.047], [2.132, 8.558, 16.315], [1.814, 8.992, 22.359], [3.563, 7.875, 22.072], [10.25, 2.633, 13.56], [1.92, 2.562, 16.293], [1.815, 5.112, 23.833], [8.819, 2.304, 23.889], [10.477, 3.819, 18.146], [0.064, 6.406, 23.456], [0.184, 10.208, 14.804], [9.747, 8.772, 13.492], [6.95, 5.624, 12.763], [3.469, 1.41, 18.148], [1.502, 1.421, 13.3], [10.377, 5.221, 19.738], [7.388, 10.329, 16.04], [8.915, 6.709, 12.867], [5.083, 3.116, 16.274], [1.508, 0.19, 16.298], [3.342, 0.444, 14.778], [6.879, 3.29, 15.112], [3.031, 8.119, 11.219], [6.046, 1.126, 14.649], [3.628, 7.478, 15.178], [3.527, 3.947, 18.161], [5.298, 1.249, 20.004], [0.905, 6.908, 12.48], [6.853, 5.684, 15.176], [3.73, 9.266, 18.295]]}, "structure_after_r2SCAN": {"cell_angstrom": [10.5, 10.5, 29.0], "elements": "O Si O O O Si Si Si Si O O Si O O O O Si O O O O O O Si O Si O O O O O Si O O O O Si O O Si O O Si O Si Si O O O Si Si Si Si O Si Si O Si O O O Si Si O O O O O O O O O O Hf O O O Hf Hf Hf O O O Hf O O O O Hf Hf Hf Hf O Hf Hf O O O O O Hf Hf O O O Hf Hf Hf O O O O O O O Hf O O O O O O O Hf O O Hf Hf Hf O O Hf O O O O Hf O O O O O O Hf O Lu Lu O Pm Lu Pm O O Lu O Lu O O Lu O O O O O", "tags": "10011101111111000001100011010111011110101011100001010001110100000111000122221112212121111111212211222121222122221112111221121212211122112211221211111111111111111111", "positions_angstrom": [[5.14, 9.381, 13.071], [4.524, 10.298, 5.774], [1.972, 4.996, 6.32], [3.252, 10.298, 9.881], [2.41, 5.433, 10.718], [4.335, 3.08, 12.395], [3.104, 3.962, 6.89], [10.084, 6.102, 11.82], [6.628, 9.106, 12.399], [1.021, 8.87, 9.77], [8.14, 7.443, 16.15], [2.252, 9.283, 10.718], [3.046, 3.3, 13.415], [7.252, 4.773, 10.787], [4.598, 0.019, 7.412], [3.506, 0.895, 5.111], [0.924, 6.164, 6.785], [7.426, 4.479, 6.167], [9.435, 8.549, 8.484], [8.221, 3.904, 13.436], [7.003, 10.403, 11.511], [1.912, 10.171, 6.716], [0.801, 6.593, 8.354], [9.848, 1.529, 6.118], [10.021, 4.518, 11.596], [6.733, 6.597, 16.029], [3.828, 8.836, 5.55], [5.438, 7.656, 15.978], [4.62, 3.964, 6.223], [4.337, 1.407, 12.434], [4.772, 6.124, 10.049], [0.052, 7.703, 9.246], [3.237, 8.404, 8.068], [8.503, 2.204, 11.454], [7.715, 8.947, 13.598], [3.592, 6.394, 13.024], [4.725, 0.368, 13.659], [7.57, 10.186, 7.367], [4.146, 3.588, 10.847], [2.565, 8.672, 6.594], [9.596, 10.365, 11.983], [9.697, 3.078, 6.525], [9.298, 3.273, 12.41], [6.436, 7.692, 11.498], [5.867, 7.336, 9.927], [2.15, 1.126, 5.994], [9.974, 0.565, 7.431], [9.91, 5.659, 6.401], [6.497, 2.114, 6.754], [3.717, 4.877, 9.905], [7.138, 0.727, 6.184], [8.453, 0.613, 11.172], [8.919, 4.444, 6.873], [8.658, 4.427, 8.491], [4.135, 9.626, 8.697], [7.292, 5.0, 9.22], [5.386, 8.775, 9.354], [2.574, 6.609, 11.823], [6.092, 4.233, 8.369], [1.678, 9.816, 12.099], [2.488, 2.455, 6.89], [8.942, 10.105, 8.249], [6.124, 3.7, 6.826], [1.508, 7.546, 6.111], [8.492, 1.073, 5.339], [7.036, 6.644, 9.031], [8.665, 0.377, 9.607], [9.843, 6.903, 10.439], [3.309, 4.565, 8.355], [6.03, 0.002, 5.238], [0.724, 1.404, 5.261], [5.617, 3.717, 13.105], [3.389, 2.178, 21.679], [5.139, 3.294, 21.961], [-0.108, 4.704, 21.479], [5.132, 4.665, 23.43], [8.315, 1.666, 15.896], [6.818, -0.32, 19.348], [6.887, 4.763, 19.267], [6.892, 0.711, 23.07], [6.89, 9.955, 21.488], [-0.151, 8.944, 17.724], [1.638, 9.915, 23.442], [3.234, 3.634, 15.447], [6.886, 7.428, 21.671], [6.907, 8.659, 18.025], [8.749, 8.82, 19.821], [0.128, 6.443, 18.056], [1.638, 7.719, 17.836], [1.61, 2.37, 18.081], [3.381, -0.237, 19.389], [8.743, 2.204, 17.757], [3.377, 4.705, 21.479], [5.111, 2.178, 17.937], [8.643, 3.293, 21.963], [8.636, 4.668, 23.43], [1.608, 8.8, 19.707], [8.604, 0.771, 19.195], [8.644, 9.916, 23.44], [5.14, 9.916, 23.443], [5.137, 8.546, 21.97], [3.538, 4.794, 19.397], [3.386, 9.954, 21.486], [3.104, 6.457, 18.415], [-0.108, 2.178, 21.681], [3.383, 5.956, 23.064], [1.64, 3.296, 21.967], [-0.069, -0.272, 19.333], [-0.109, 9.956, 21.482], [-0.115, 7.43, 21.674], [5.143, 1.858, 23.49], [1.632, 7.109, 23.494], [8.53, 3.493, 19.803], [5.112, 8.804, 19.857], [1.637, 0.937, 19.669], [3.391, 0.709, 23.07], [6.468, 0.693, 17.544], [5.148, 3.475, 19.69], [6.981, 3.343, 17.726], [1.642, 1.858, 23.497], [5.137, 7.106, 23.492], [8.404, 6.084, 19.336], [3.09, 5.529, 15.718], [6.884, 5.959, 23.059], [0.203, 0.914, 17.612], [6.882, 4.704, 21.475], [5.038, 7.527, 18.273], [8.637, 8.546, 21.966], [-0.109, 0.707, 23.07], [6.438, 6.002, 17.533], [1.698, 3.774, 19.753], [8.825, 7.602, 18.122], [6.893, 2.179, 21.676], [8.633, 7.108, 23.491], [5.229, 6.027, 19.66], [1.912, 8.208, 15.926], [1.635, 8.546, 21.967], [3.385, 7.429, 21.68], [10.442, 2.577, 13.232], [1.834, 2.296, 15.936], [1.636, 4.666, 23.441], [8.641, 1.859, 23.497], [10.329, 3.434, 17.764], [-0.115, 5.96, 23.064], [0.41, 10.2, 14.557], [10.116, 8.827, 13.165], [7.036, 5.539, 12.7], [3.306, 1.044, 17.752], [1.578, 1.27, 13.19], [10.212, 4.823, 19.35], [7.406, 10.043, 15.7], [9.001, 6.672, 12.858], [4.969, 2.831, 15.946], [1.788, -0.078, 16.069], [3.401, 0.163, 14.581], [6.845, 3.022, 14.869], [3.074, 7.941, 11.05], [6.064, 0.888, 14.426], [3.563, 7.308, 14.886], [3.354, 3.619, 17.766], [5.111, 0.847, 19.625], [1.008, 6.802, 12.402], [6.646, 5.47, 14.913], [3.508, 8.93, 17.845]]}, "notes_on_the_results": {"known_limit": "Where our DFT code holds a lanthanide's 4f shell in the core, it uses pslibrary's PAW files with an added f projector. That projector was set by agreement with VASP, so a repeat in VASP isn't wholly independent. "}, "run_times": ["melt and quench of 2 cells with the learned potential PET-MAD, 64 runs (164 atoms): 2,552 to 5,030 s each on 4 vCPUs (AMD EPYC, Intel Xeon).", "r²SCAN relaxation in our DFT code, 128 runs (164 atoms): 147 to 1,136 s each on 16 vCPUs (AMD EPYC, Intel Xeon).", "HSE06 single point in our DFT code, 4 runs (164 atoms): 464 to 1,301 s each on 16 vCPUs (AMD EPYC, Intel Xeon)."]}